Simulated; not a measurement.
{"formula": "NaCrO2", "space_group": "R-3m", "property": "magnetic ordering temperature, exchange couplings and magnons", "method": {"name": "r²SCAN+U (U = 1 eV on Cr) fit to collinear orders' energies, with a classical Monte Carlo", "program": "The DFT code and UppASD 6.0.2", "known_error": "On oxides and fluorides with a U it was mostly too low, and came within a quarter of the measured ordering temperature for 7 of 9 in our first test but only 1 of 11 in a second, where it gave 0.1 to 2 times the measured one, and it was far too high for a ferromagnetic iodide."}, "notes": ["These values belong to the calculated collinear order, which may well not be the real one, and another order would have others.", "The couplings are from the energies of collinear orders, with the relaxed crystal held. 18 runs were made, in cells of up to 16 atoms. The k-meshes have 60 to 135 points. The order's distortion, which is averaged out of the structure, is left out of these runs too. It lowers the calculated order, so the model can understate that order's stability and its ordering temperature.", "The model leaves out anisotropy, which can hold a collinear order against a small gain.", "The Curie–Weiss temperature is much rougher than an ordering temperature, and can have the wrong sign where couplings compete.", "A coupling's neighbours are the number of such pairs that an atom of its first site has, on average.", "With the same couplings, quantum spins S would have mean-field and Curie–Weiss temperatures (S + 1)/S times as large as these classical ones.", "With a U the couplings and magnons may still be too strong. Classical spins order too low, which can hide that in the temperature.", "The remaining notes are on the crystal's structure and ground state.", "In our tests on oxides, the gap in r²SCAN with a U missed measured ones by 0.5 eV on average, and was about as often too wide as too narrow.", "r²SCAN+U can choose the wrong magnetic order, or give one to a crystal that really has none."], "caution": "Some of these results are doubtful; see the notes after them.", "structure": {"cell": {"a": 2.977, "c": 15.889}, "sites": [["Na", "3a", 0, 0, 0], ["Cr", "3b", 0, 0, 0.5], ["O", "6c", 0, 0, 0.233]], "relaxed_in": "r²SCAN+U (U = 1 eV on Cr)", "starting_structure": "a calculated one from the Materials Project"}, "values": {"neel_temperature_K": null, "mean_field_temperature_K": null, "curie_weiss_temperature_K": -118, "model_keeps_the_order": false, "magnon_bandwidth_meV": null, "mean_spins_with_what_they_induce_μB": {"Cr": 3.0}, "chief_couplings": [{"pair": "Cr–Cr", "distance_Å": 2.98, "neighbours": 6, "spins": "67% opposed", "J_meV": -4.81}, {"pair": "Cr–Cr", "distance_Å": 5.16, "neighbours": 6, "spins": "33% opposed", "J_meV": 0.09}, {"pair": "Cr–Cr", "distance_Å": 5.57, "neighbours": 6, "spins": "33% opposed", "J_meV": 0.02}, {"pair": "Cr–Cr", "distance_Å": 5.95, "neighbours": 6, "spins": "67% opposed", "J_meV": -0.36}, {"pair": "Cr–Cr", "distance_Å": 6.31, "neighbours": 6, "spins": "67% opposed", "J_meV": -0.04}, {"pair": "Cr–Cr", "distance_Å": 6.98, "neighbours": 12, "spins": "67% opposed", "J_meV": 0.01}]}, "measured": ["The measured magnetic order is antiferromagnetic, in a 120° spiral, by neutron diffraction, on a powder (quoted by Seki et al., arXiv:0801.3757, 2008).", "The measured Weiss temperature is about −290 K, from the magnetic susceptibility (quoted by Olariu et al., arXiv:cond-mat/0604483, 2006).", "A real order can be non-collinear, or repeat over a longer distance than any of the few arrangements that are calculated.", "A measured Weiss temperature is the intercept of a fit, and depends on the range that is fitted and on the crystal field as well as on the exchange.", "Measured: Curie-Weiss temperature -290 K.", "Measured: Curie-Weiss temperature -290 K (roughly, from the magnetic susceptibility)."], "ground_state": {"method": "r²SCAN+U", "program": "dft", "energy_above_hull_meV_per_atom": 0, "magnetic_order": "antiferromagnetic"}, "notes_on_the_results": {"notes": ["They are fitted to E = −Σ J e·e over pairs of unit vectors, so a positive J favours parallel spins. There are 6 couplings, out to 7.0 Å, which take in those of longer bonds. The fit misses the energies by 0.01 meV per spin, where those energies span 21 meV per spin.", "All of one atom's couplings add up to: Cr +10.6 meV. In such a sum each counts as positive where it favours this order. In the model, parallel spins lie 21 meV per spin above this order, with the structure held.", "Cooled in UppASD, the model ends in a spiral or canted state, 2.7 meV per spin below this order. That gain is 34.0% of the cooled state's energy. In that state the Cr–Cr pairs at 2.98 Å that are parallel in this order have a mean cosine of −0.50, and the Cr–Cr pairs at 2.98 Å that are opposed in this order have a mean cosine of −0.50.", "In a classical Monte Carlo (UppASD) the cooled state orders at 23 K, against 62 K in mean field. Since that state isn't the collinear order that was calculated, neither of its temperatures is given as a value. In one direction its order has next to no stiffness, since its layers or chains are hardly coupled or since couplings cancel, and a lone layer or chain of such spins never quite orders. So the Monte Carlo's figure is only an estimate: the temperature at which the order spreads across the finite sample that was simulated, or across one of its layers. Whether and where the real crystal orders would depend on its anisotropy and on quantum fluctuations, which are left out.", "The remaining notes are on the crystal's structure and ground state.", "A non-collinear magnetic order, of which none was calculated, is likely to be lower.", "In its magnetic order, a distortion strains the crystal by up to 0.3% and shifts atoms by up to 0.01 Å, which is averaged out in the structure that is given."]}, "run_times": {"this_property": ["r²SCAN+U single point, 18 runs (spin-polarised): from 4 s (8 atoms, 128 k-points) to 14 s (16 atoms, 60 k-points) on 4 vCPUs (AMD EPYC), summing to 2.5 min.", "UppASD, classical Heisenberg Monte Carlo temperature scan with the model's ground state (4 spins and 84 couplings per cell, supercells of some thousands of spins): 1.8 min on 16 vCPUs (AMD EPYC).", "Together these used 39 vCPU-minutes."]}}